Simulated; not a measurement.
{"formula": "Sc3MgN", "space_group": "Pm", "property": "Bader charges", "method": {"name": "r²SCAN, with Bader's analysis of the density", "program": "our DFT code", "known_error": "In our tests on over 100 crystals, our DFT code's and VASP's mean charges of an element differed by 0.01 e in the median, and by about 0.3 e at most, in perchlorates, where our DFT code's match a calculation with all the electrons."}, "notes": ["Sites are numbered by element in the order of the structure's list, and are given only where an element's atoms differ by 0.05 e or more.", "A Bader charge is not an oxidation state: in a salt it's usually smaller, and in an alloy it also counts how the atoms share the space.", "Our own script averages the atoms' charges, and gives any maximum of the density on a bond between two like atoms of a non-metal or metalloid to those atoms.", "Electrons between the atoms, as in an electride, count as an atom's unless the density has a maximum there.", "The remaining notes are on the crystal's structure and ground state.", "r²SCAN can give a metal moments that are too large, or that the real one lacks, and can choose the wrong order."], "caution": "Some of these results are doubtful; see the notes after them.", "values": {"mean_charges_e": {"Sc": null, "Mg": -0.19, "N": -2.07}, "charges_of_unlike_sites_e": {"Mg1": null, "Mg2": null}, "mean_basin_volumes_Å3": {"Sc": null, "Mg": 23.9, "N": 15.2}, "electrons_outside_the_atoms_per_formula_unit": null}, "structure": {"cell": {"a": 5.589, "b": 3.229, "c": 10.73, "beta": 99.17}, "sites": [["Sc", "1a", 0, 0, 0], ["Sc", "1a", 0.183, 0, 0.5088], ["Sc", "1a", 0.5906, 0, 0.7372], ["Sc", "1b", 0.087, 0.5, 0.7375], ["Sc", "1b", 0.6866, 0.5, 0.506], ["Sc", "1b", 0.9265, 0.5, 0.2428], ["Mg", "1a", 0.4177, 0, 0.2485], ["Mg", "1b", 0.4998, 0.5, 0.9972], ["N", "1a", 0.886, 0, 0.6234], ["N", "1b", 0.3899, 0.5, 0.6268]], "relaxed_in": "r²SCAN", "starting_structure": "a calculated one from the Alexandria database"}, "ground_state": {"method": "r²SCAN", "program": "our DFT code", "energy_above_hull_meV_per_atom": 74, "magnetic_order": "ferromagnetic", "kind_of_order_is_decided_in_this_method": false}, "notes_on_the_results": {"notes": ["The density has maxima away from the nuclei, whose electrons belong to no atom.", "Some are so faint that a small change of the density could remove them. Sc has +0.89 e with them and about +0.78 without, so its charge is not settled.", "For the same reason we give no value for the electrons outside the atoms, Sc's mean volume or the charges of Mg's sites.", "The basins leave out 4% of the cell, where the density is under 0.001 electrons per bohr³ or belongs to no atom.", "The remaining notes are on the crystal's structure and ground state.", "The crystal lies 74 meV per atom above another structure of this formula, one from Alexandria in space group Pm-3m.", "The magnetic order is undecided, since the lowest states are too close to rank with confidence."]}, "run_times": {"this_property": ["Our DFT code, r²SCAN single point with Bader charges (10 atoms, 512 k-points, spin-polarised): 1.9 min on 16 vCPUs (Intel Xeon)."]}}